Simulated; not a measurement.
{"formula": "C9H21CuIN3", "space_group": "P-1", "property": "orbital make-up of the electronic states", "method": {"name": "r²SCAN+rVV10, with Löwdin's projections of the states", "program": "our DFT code", "known_error": "In our tests on 61 crystals, our DFT code and VASP agreed within 0.05 eV on a centre and 1 point on a share nine times in ten, but another choice of orbitals often changes a share by 10 to 60% of itself, and typically moves a centre by 0.1 eV, or by 0.3 for an early metal's d and 0.7 for a metal's p."}, "notes": ["Our DFT code projects the states on free atoms' orbitals, made orthogonal by Löwdin's method, and our own script averages over energy, so counts and shares are approximate.", "A shell's centre is the mean energy of the middle 80% of its filled states, over all its element's atoms, and its marks are the means around their 10% and 90% points. Its count includes its share of the bonds, so a formally empty shell has one too.", "Energies are from the valence-band top, and states are counted down to −12 eV. A shell may have gaps between its marks, so its centre is a mean and needn't be a level. Weight in a distant band can pull a mark far out, and the centre too.", "The shares of the highest filled and the lowest empty state are means over any states that are degenerate with them. Those within 0.3 eV can differ, since a flatter band nearby can outweigh that state.", "These states are calculated without spin–orbit coupling, which would split I 5p.", "The remaining notes are on the crystal's structure and ground state.", "r²SCAN binds monovalent Cu in halides too weakly against divalent Cu and the metal, by 0.3 to 0.5 eV for each Cu atom in our tests against measurement. So it makes the real CuCl, CuBr and CuI unstable, and halides with less Cu too stable.", "r²SCAN+rVV10 puts Cu's and Ag's filled d levels too high, so such a compound's gap is typically 0.6 to 1.1 eV too narrow, and can close."], "caution": "Some of these results are doubtful; see the notes after them.", "values": {"filled_shells": {"N 2p": {"electrons_per_atom": 3.6, "centre_eV": -5.7, "lower_mark_eV": -10.6, "upper_mark_eV": -1.8}, "H 1s": {"electrons_per_atom": 0.7, "centre_eV": -6.31, "lower_mark_eV": -10.2, "upper_mark_eV": -4.2}, "Cu 3d": {"electrons_per_atom": 9.8, "centre_eV": -1.41, "lower_mark_eV": -3.1, "upper_mark_eV": -0.6}, "C 2p": {"electrons_per_atom": 2.9, "centre_eV": -6.38, "lower_mark_eV": -9.4, "upper_mark_eV": -4.3}, "I 5p": {"electrons_per_atom": 5.5, "centre_eV": -2.77, "lower_mark_eV": -4.3, "upper_mark_eV": -0.8}}, "shares_within_0.3_eV_of_the_valence_band_top_percent": {"Cu 3d": 60, "I 5p": 27, "N 2p": 6, "H 1s": 1, "C 2p": 1, "the rest": 5}, "shares_within_0.3_eV_of_the_conduction_band_bottom_percent": {"C 2p": 20, "H 1s": 12, "N 2p": 12, "I 5p": 8, "Cu 3d": 2, "the rest": 46}, "shares_of_the_highest_filled_state_percent": {"Cu 3d": 60, "I 5p": 27, "N 2p": 6, "H 1s": 1, "C 2p": 1, "the rest": 5}, "shares_of_the_lowest_empty_state_percent": {"H 1s": 18, "C 2p": 12, "I 5p": 9, "N 2p": 8, "Cu 3d": 2, "the rest": 52}}, "structure": {"cell": {"a": 8.033, "b": 8.789, "c": 10.485, "alpha": 105.99, "beta": 97.24, "gamma": 112.32}, "sites": [["N", "2i", 0.0259, 0.1697, 0.3045], ["N", "2i", 0.1314, 0.1407, 0.7749], ["N", "2i", 0.2897, 0.9793, 0.8139], ["H", "2i", 0.0056, 0.166, 1.0025], ["H", "2i", 0.0395, 0.6911, 0.0734], ["H", "2i", 0.0231, 0.1423, 0.7153], ["H", "2i", 0.1303, 0.3966, 0.0853], ["H", "2i", 0.1558, 0.0735, 0.5075], ["H", "2i", 0.1997, 0.0408, 0.2713], ["H", "2i", 0.1735, 0.7575, 0.8689], ["H", "2i", 0.2038, 0.4749, 0.8133], ["H", "2i", 0.2747, 0.7235, 0.7287], ["H", "2i", 0.2658, 0.3046, 0.5546], ["H", "2i", 0.327, 0.2955, 0.2006], ["H", "2i", 0.3217, 0.2662, 0.9645], ["H", "2i", 0.3634, 0.4406, 0.3675], ["H", "2i", 0.3634, 0.5711, 0.9772], ["H", "2i", 0.3944, 0.1805, 0.5133], ["H", "2i", 0.4198, 0.4628, 0.8312], ["H", "2i", 0.4203, 0.8526, 0.8968], ["H", "2i", 0.481, 0.0095, 0.6911], ["H", "2i", 0.4924, 0.3155, 0.3412], ["H", "2i", 0.4204, 0.87, 0.13], ["H", "2i", 0.4507, 0.1999, 0.768], ["Cu", "2i", 0.0162, 0.3848, 0.4165], ["C", "2i", 0.0695, 0.2903, 0.9852], ["C", "2i", 0.1235, 0.9783, 0.7588], ["C", "2i", 0.2074, 0.1657, 0.3375], ["C", "2i", 0.2163, 0.2885, 0.9062], ["C", "2i", 0.2588, 0.1813, 0.4869], ["C", "2i", 0.288, 0.8194, 0.8274], ["C", "2i", 0.3072, 0.4597, 0.8805], ["C", "2i", 0.3564, 0.3132, 0.3096], ["C", "2i", 0.4596, 0.0861, 0.7843], ["I", "2i", 0.1731, 0.6884, 0.4024]], "relaxed_in": "r²SCAN+rVV10", "starting_structure": "a measured one from the Crystallography Open Database"}, "ground_state": {"method": "r²SCAN+rVV10", "program": "our DFT code", "energy_above_hull_meV_per_atom": 108, "magnetic_order": "none"}, "notes_on_the_results": {"notes": ["What a shell has below the lowest energy that is counted, as in the 2s bands of N, O and F, is left out, so its count can be short. That limit may run through a band here, so the marks and centres of N 2p and H 1s may depend on it.", "The rest of the states lies in shells that aren't named, such as most elements' outer s, or in no orbital, as between the atoms. At the conduction-band bottom it is so large that the named shells are a poor description. Most metals' empty p shells aren't projected on, so their neighbours' counts and shares take in part of that weight.", "The remaining notes are on the crystal's structure and ground state.", "Its volume ends 7% smaller than in the measured structure from which it began. The calculation leaves out thermal and zero-point expansion."]}, "run_times": {"this_property": ["Our DFT code, r²SCAN+rVV10 single point with density of states (70 atoms, 48 k-points, 384-point k-mesh for the density of states): 2.2 min on 16 vCPUs (AMD EPYC)."]}}